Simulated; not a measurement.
{"formula": "CsSbSe2", "space_group": "P2_1/c", "property": "the gap and the moments in a hybrid functional", "method": {"name": "a hybrid functional, starting from the crystal as relaxed in r²SCAN+rVV10", "program": "dft", "settings": {"hybrid": "B3LYP"}, "run_in": "B3LYP", "as_run": ["The DFT code calculated the crystal as relaxed in r²SCAN+rVV10, with no atom moved, in B3LYP, which has 20% exact exchange at every range, with parameters fitted to molecules."], "in_general": "Bands and any moments are made self-consistent in the hybrid from the ground state's magnetic order, with atoms held and without spin–orbit coupling. The less a crystal screens, the more exact exchange it needs. In our tests against 125 nonmagnetic solids' measured gaps, HSE06 was mostly nearer where PBE0 gave under 5 eV, which averaged 0.5 too wide. PBE0 was nearer above. Beyond 6.5 eV both fell short. The DFT code gives the levels and the moments, and our own scripts find the band edges among them."}, "notes": ["The DFT code calculated the crystal as relaxed in r²SCAN+rVV10, with no atom moved, in B3LYP, which has 20% exact exchange at every range, with parameters fitted to molecules."], "structure": {"cell": {"a": 7.569, "b": 10.193, "c": 7.477, "beta": 102.74}, "sites": [["Cs", "4e", 0.1655, 0.5614, 0.2881], ["Sb", "4e", 0.4096, 0.1692, 0.369], ["Se", "4e", 0.1725, 0.2477, 0.5453], ["Se", "4e", 0.3233, 0.5699, 0.7964]], "relaxed_in": "r²SCAN+rVV10", "starting_structure": "a measured one from the Crystallography Open Database"}, "values": {"band_gap_by_B3LYP_in_eV": 2.31}, "notes_on_the_results": {"notes": ["Band gap (B3LYP): 2.31 eV, indirect, from a point near k = (0.01, 0, 0.37) to the zone-boundary point k = (0.5, 0, 0). The least direct gap is 2.57 eV, at the zone-boundary point k = (0.5, 0, 0). r²SCAN+rVV10's own gap is 1.54 eV, and its least direct gap is 1.79 eV. Here k is in the reciprocal axes of the conventional cell."]}, "run_times": {"this_calculation": ["B3LYP single point with band energies (16 atoms, 20 k-points, bands at 7 k-points): 36 s on 32 vCPUs (AMD EPYC)."]}}